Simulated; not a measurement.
{"title": "Na dissolved in MoP", "series": ["Guests in MoP, between the sites", "Guests in MoP, on the Mo site", "Na in conducting borides, oxides and phosphides, between the sites", "Na in conducting borides, oxides and phosphides, on a metal's site"], "method": "Plane-wave PAW DFT in our DFT code, in a neutral periodic cell of the ideal crystal, of fixed size, at 0 K, with no zero-point energy or spin–orbit coupling. The learned potential PET-OMat-S 1.0 proposed starting structures, and gives none of the values. r²SCAN relaxed them with quicker settings: a 2×2×2 k-mesh, a smearing of 0.2 eV, coarser grids, larger cores for a host's late metals, and plane waves that fade out around 390 eV. r²SCAN's energies are single points at those structures, on a 5×5×5 mesh (interpolated from a coarser one) with that cutoff at 450 eV and a search for lower electronic and magnetic states, and are extrapolated from a smearing of 0.1 eV to none. PBEsol, RPBE and optB86b-vdW gave single points on the coarse mesh, with spin only where r²SCAN has moments and with those structures stretched to each one's own lattice, and take r²SCAN's correction for the mesh.", "definitions": "A solution energy is that of putting one guest atom in the crystal, and is positive where that costs energy. The guest comes from body-centred cubic Na. A removed host atom goes to a reservoir at either of two limits. Each is where the host meets that pure element (body-centred cubic Mo; black P) or, if that comes first, where the other element's vacancies cost nothing. Each method has its own limits, which are named as in r²SCAN. These are outer bounds, which ignore antisites, the host's other compounds and any that the guest would form. A relaxation volume is by how much the defect would swell the crystal at a fixed shape (which the bulk modulus also assumes), from the cell's pressure. The strain energy is roughly what that swelling would take off the solution energy, and hasn't been taken off. A route's highest saddle includes the making of any vacancy, and so is its activation energy in equilibrium, along its easiest direction. Routes and sites that aren't listed aren't compared, and may be lower.", "known_errors": "These solution energies haven't been checked against measurements. Interstitials' barriers in compounds haven't been checked against measurements. In compounds, activation energies were on average 51% off the measured ones, and 9 of 10 were too high. That misses our mark for the values. In tests, a final mesh 1.6 times as dense moved 9 solution energies by 0.03 eV on average (0.9% of their size, and 0.06 eV at most). Cells of twice the size moved 15 solution energies by 0.05 eV on average (1.4% of their size, and 0.19 eV at most). VASP in our DFT code's place moved 9 solution energies by 0.01 eV on average (0.3% of their size, and 0.03 eV at most).", "doubts": ["Some of these results are doubtful; see the notes after them."], "host": {"name": "MoP", "structure": "WC type", "space_group": "P-6m2 (187)", "r²SCAN lattice constants, Å": [3.236, 3.236, 3.181], "r²SCAN bulk modulus, GPa": 233, "supercell": "128 sites, at least 12.73 Å from their images", "formation energy, eV per atom": {"r²SCAN": -0.71, "PBEsol": -0.76, "RPBE": -0.63, "optB86b-vdW": -0.69}, "r²SCAN mean Bader charges, e": {"Mo": 0.81, "P": -0.81}, "r²SCAN chemical potentials, in eV from the pure elements'": {"Mo-rich": {"Mo": 0.0, "P": -1.41}, "P-rich": {"Mo": -1.41, "P": 0.0}}}, "sites": {"on the Mo site": {"solution energy, eV": {"against pure Mo": {"r²SCAN": 2.46, "PBEsol": 2.83, "RPBE": 2.63, "optB86b-vdW": 2.51}, "Mo-rich": {"r²SCAN": 2.46, "PBEsol": 2.83, "RPBE": 2.63, "optB86b-vdW": 2.51}, "P-rich": {"r²SCAN": 1.05, "PBEsol": 1.31, "RPBE": 1.38, "optB86b-vdW": 1.14}}, "agreement": "r²SCAN, PBEsol, RPBE and optB86b-vdW put its value against pure Mo from 2.46 to 2.83 eV, a spread of 15% of r²SCAN's value.", "in r²SCAN": {"guest's nearest atoms' distances, Å": {"P": [2.55, 2.55, 2.55, 2.55, 2.55, 2.55], "Mo": [3.18, 3.18, 3.26, 3.26, 3.26, 3.26, 3.26, 3.26]}, "guest's Bader charge, e": 0.78, "guest's Bader volume, Å³": 6.5, "guest's moment, μB": 0.0, "relaxation volume, Å³": 6.7, "those distances in the perfect crystal, Å": {"P": [2.45, 2.45, 2.45, 2.45, 2.45, 2.45], "Mo": [3.18, 3.18]}, "guest's distance from the site, Å": 0.0, "largest move of a host atom, Å": 0.11, "strain energy of the fixed cell, eV": 0.02, "atoms around the guest (x y z from it, Å)": "P -1.67 -0.96 1.68; P 1.67 -0.96 -1.68; P -1.67 -0.96 -1.68; P 1.67 -0.96 1.68; P 0.00 1.92 -1.68; P 0.00 1.92 1.68; Mo 0.00 0.00 -3.18; Mo 0.00 0.00 3.18; Mo -1.64 -2.82 0.00; Mo -3.26 -0.01 0.00; Mo -1.62 2.83 0.00; Mo 1.62 2.83 0.00; Mo 1.64 -2.82 0.00; Mo 3.26 -0.01 0.00"}}, "added, as an interstitial": {"solution energy, eV": {"r²SCAN": 7.51, "PBEsol": 7.7, "RPBE": 7.63, "optB86b-vdW": 7.4}, "agreement": "r²SCAN, PBEsol, RPBE and optB86b-vdW put it from 7.40 to 7.70 eV, a spread of 4% of r²SCAN's value.", "in r²SCAN": {"form": "The guest lies off the sites, 1.87 Å from the nearest.", "guest's nearest atoms' distances, Å": {"P": [2.18, 2.18, 2.18], "Mo": [2.54, 2.54, 2.54, 2.54, 2.54, 2.54]}, "guest's Bader charge, e": 0.68, "guest's Bader volume, Å³": 5.0, "guest's moment, μB": 0.0, "relaxation volume, Å³": 16.7, "atoms around the guest (x y z from it, Å)": "P 1.88 1.09 0.00; P 0.00 -2.18 0.00; P -1.89 1.09 0.00; Mo 1.69 -0.98 1.62; Mo 0.00 1.96 1.62; Mo -1.69 -0.98 1.62; Mo 1.69 -0.98 -1.62; Mo 0.00 1.96 -1.62; Mo -1.69 -0.98 -1.62", "strain energy of the fixed cell, eV": 0.11}}}, "compared": {"Mo-rich": {"lowest of these sites": {"r²SCAN": "Mo site", "PBEsol": "Mo site", "RPBE": "Mo site", "optB86b-vdW": "Mo site"}, "each route's highest saddle over the guest on its lowest site, eV": {"as an interstitial": {"r²SCAN": 5.92, "PBEsol": 5.63, "RPBE": 5.72, "optB86b-vdW": 5.72}, "by Mo vacancies": {"r²SCAN": 6.02, "PBEsol": 6.26, "RPBE": 5.58, "optB86b-vdW": 5.92}}, "lowest of these routes": {"r²SCAN": "as an interstitial", "PBEsol": "as an interstitial", "RPBE": "by Mo vacancies", "optB86b-vdW": "as an interstitial"}}, "P-rich": {"lowest of these sites": {"r²SCAN": "Mo site", "PBEsol": "Mo site", "RPBE": "Mo site", "optB86b-vdW": "Mo site"}, "each route's highest saddle over the guest on its lowest site, eV": {"as an interstitial": {"r²SCAN": 7.33, "PBEsol": 7.15, "RPBE": 6.97, "optB86b-vdW": 7.09}, "by Mo vacancies": {"r²SCAN": 4.61, "PBEsol": 4.74, "RPBE": 4.32, "optB86b-vdW": 4.55}}, "lowest of these routes": {"r²SCAN": "by Mo vacancies", "PBEsol": "by Mo vacancies", "RPBE": "by Mo vacancies", "optB86b-vdW": "by Mo vacancies"}}}, "notes_on_the_results": {"doubts": ["The route by Mo vacancies has doubts, which its own record lists."]}, "run_times": ["r²SCAN relaxation of the perfect supercell, in our DFT code (128 atoms): 72 s on 16 vCPUs (AMD EPYC).", "r²SCAN single points at the full cutoff, on the fine mesh with a search for lower electronic states, and on the coarse mesh, in our DFT code (128 atoms): 1,116 s on 16 vCPUs (Intel Xeon).", "single points in PBEsol, RPBE, optB86b-vdW, in our DFT code (128 atoms): 131 s on 8 vCPUs (AMD EPYC).", "relaxations of a reference crystal or molecule in each functional, in our DFT code, 8 runs (1 to 8 atoms): 5 to 62 s each on 8 vCPUs (AMD EPYC).", "a search for single sites' forms with the learned potential PET-OMat-S 1.0, which only proposes structures (128 atoms): 43 s on 4 vCPUs (AMD EPYC).", "r²SCAN relaxations of one site, in our DFT code (128 atoms): 177 s on 8 vCPUs (Intel Xeon Platinum 8488C).", "r²SCAN single points at the full cutoff, on the fine mesh with a search for lower electronic states, and on the coarse mesh, in our DFT code, 5 runs (128 to 129 atoms): 36 to 52 s each on one H100.", "single points in PBEsol, RPBE, optB86b-vdW, in our DFT code, 2 runs (128 to 129 atoms): 10 to 23 s each on one H100.", "a search for forms and paths with the learned potential PET-OMat-S 1.0, which only proposes structures (129 atoms): 485 s on 8 vCPUs (AMD EPYC).", "a stretch of the search for the lowest path, which is many r²SCAN relaxations and elastic bands, in our DFT code (129 atoms): 122 s on one H100."]}